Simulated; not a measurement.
{"material": "amorphous Ge₃₈B₃₄Si₂₈ oxide", "family": "silicate glasses and oxynitrides", "design": {"base": "Si", "second": "Ge", "second_percent": 38, "third": "B", "third_percent": 34, "fourth": null, "fourth_percent": 0, "nitrogen": 0}, "nominal_atomic_percent": {"B": 12.01, "Ge": 13.43, "O": 64.66, "Si": 9.89}, "method": "One cell of this glass, which learned potentials quenched from the melt and DFT then relaxed. One cell's values scatter about the glass's. Springs kept the hot anions from pairing. So fast a quench leaves more disorder than a real glass has, and the composition may really crystallise or unmix. VASP then calculated the cells in r²SCAN+rVV10 at one k-point, without spin. A cell counts as relaxed if no force is over 0.15 eV/Å. A learned potential proposes how the ions follow a strain or a field, and directions in which it slides are pinned. That can leave one cell's modulus a fifth too high. The moduli are Voigt's averages, an upper bound. Neighbours are counted within 1.32 times the cation's usual distance to its three nearest anions, and their means are over the cations. The mean bond length averages each kind of bond's median. The formation energy is from the elements' crystals and molecules, whose runs had their own cutoff and k-meshes, with no correction. The electrons' responses are plain r²SCAN's. The spectrum is of independent electrons on a finer mesh, with the empty bands raised by HSE06's shift. Tauc's line is fitted where α is 30,000 to 100,000 per cm, and no gap is given where it ends well below the cells' lowest transitions. The index is at 633 nm, from ε∞ in a finite field, with that spectrum's dispersion.", "check_against_measurements": {"summary": "Against measurements on dense films and bulk glasses of oxides and oxynitrides, this method's mean error, and its root-mean-square error in a change, were: density 1% low and 5% (45 cases); Young's modulus 18% low and 21% (29 cases); index 1% high and 3% (34 cases); dielectric constant κ 3% low and 37% (76 cases); Tauc gap 13% low and 23% (31 cases, and 1 with no value). Over amorphous materials of all sorts, they were 1% high and 2% for 50 bond lengths, and 1% high and 13% for 53 coordination numbers. No formation energy or thermal conductivity was compared.", "properties": {"density": {"bar": "met", "least_change_taken_as_resolved": "12%"}, "Young's modulus": {"bar": "missed, with an error in a change of 21% (23% among films), against a bar of 11% and 64% for predicting no change", "least_change_taken_as_resolved": "26%"}, "refractive index": {"bar": "missed, with an error in a change of 4.1% among films, against a bar of 3.5% and 19% for predicting no change", "least_change_taken_as_resolved": "7%"}, "dielectric constant κ": {"bar": "missed, with an error in a change of 37% (45% among films), against a bar of 15% and 90% for predicting no change", "least_change_taken_as_resolved": "57%"}, "Tauc gap": {"bar": "missed, with an error in a change of 23%, against a bar of 9% and 39% for predicting no change", "least_change_taken_as_resolved": "26%"}, "mean bond length": {"bar": "missed, with an error in a change of 2.7% among films, against a bar of 2% and 22% for predicting no change", "least_change_taken_as_resolved": "4%"}, "mean coordination number": {"bar": "missed, with an error in a change of 13% (15% among films), against a bar of 10% and 69% for predicting no change", "least_change_taken_as_resolved": "17%"}}}, "atoms_in_the_cell": {"B": 12, "Ge": 14, "O": 66, "Si": 10}, "density_g_per_cm3": 2.771, "mean_coordination": 3.694, "mean_bond_length_angstrom": 1.603, "formation_energy_ev_per_atom": -2.326, "failures": ["It gave no elastic constants. They came out unstable, which this method's noise can cause."], "structure_from_the_learned_potential": {"cubic_cell_side_angstrom": 11.568, "positions_angstrom": {"B": [[5.744, 0.102, 0.653], [1.135, 7.115, 1.815], [7.317, 10.864, 7.337], [3.116, 4.404, 11.316], [8.203, 2.673, 0.935], [3.901, 2.568, 5.522], [6.586, 4.501, 0.445], [3.039, 11.557, 8.651], [4.265, 8.293, 11.233], [3.189, 9.639, 4.844], [1.411, 3.476, 1.311], [8.94, 10.116, 3.628]], "Ge": [[0.854, 11.179, 3.949], [5.227, 4.519, 9.391], [9.252, 2.893, 7.007], [1.685, 2.618, 3.911], [6.194, 3.188, 6.694], [10.807, 3.108, 11.359], [9.068, 7.866, 5.372], [3.031, 6.859, 4.021], [7.907, 10.811, 10.18], [8.818, 0.617, 5.316], [0.015, 6.122, 11.049], [4.735, 6.288, 1.47], [8.107, 5.589, 6.025], [4.445, 7.371, 8.527]], "O": [[1.076, 3.704, 5.168], [1.214, 8.342, 1.228], [8.613, 9.374, 10.872], [1.386, 6.331, 9.978], [1.906, 10.837, 0.746], [2.654, 0.104, 9.952], [10.28, 8.689, 6.313], [6.3, 5.586, 1.241], [0.087, 3.139, 1.321], [2.113, 3.534, 2.479], [0.598, 6.052, 1.135], [4.396, 6.18, 3.172], [5.272, 5.855, 8.252], [6.629, 4.673, 5.826], [0.049, 10.342, 2.597], [3.18, 1.957, 4.548], [6.13, 0.419, 1.923], [10.348, 7.352, 10.999], [3.661, 4.173, 10.082], [8.707, 8.813, 3.961], [5.192, 2.189, 5.693], [3.61, 8.351, 4.684], [6.216, 10.746, 6.534], [4.398, 0.13, 0.413], [11.122, 9.858, 11.537], [2.784, 7.266, 8.042], [9.941, 2.521, 8.525], [7.557, 1.02, 4.146], [10.942, 4.622, 10.503], [8.498, 11.304, 6.816], [2.018, 3.66, 0.088], [10.416, 9.072, 9.019], [4.7, 7.428, 10.27], [8.479, 1.576, 1.695], [9.149, 0.423, 9.935], [7.632, 2.223, 6.854], [6.418, 4.539, 10.659], [1.572, 6.892, 3.082], [11.349, 1.709, 10.463], [7.034, 3.372, 1.086], [5.074, 8.646, 7.564], [2.309, 10.195, 3.962], [9.189, 6.199, 4.735], [5.625, 3.201, 8.34], [2.181, 0.364, 7.649], [0.154, 7.115, 7.804], [9.083, 3.127, 0.02], [4.26, 11.039, 8.339], [0.785, 1.25, 3.345], [1.548, 4.949, 7.566], [0.859, 9.636, 7.463], [9.708, 10.946, 4.421], [4.487, 7.963, 0.984], [9.911, 1.962, 5.662], [2.633, 5.899, 5.398], [11.188, 0.252, 8.169], [7.826, 7.278, 6.538], [3.636, 9.431, 10.871], [3.724, 10.344, 5.877], [3.421, 3.579, 6.323], [7.183, 10.464, 8.639], [6.641, 11.385, 11.219], [3.555, 5.335, 0.629], [0.476, 11.469, 5.644], [8.28, 10.62, 2.545], [9.198, 4.625, 7.011]], "Si": [[3.165, 10.923, 11.299], [1.477, 6.374, 8.355], [11.176, 8.622, 7.663], [4.797, 10.167, 7.076], [0.671, 9.872, 1.161], [7.604, 0.538, 2.583], [2.125, 4.545, 6.104], [0.788, 11.24, 7.209], [10.156, 8.915, 10.618], [10.415, 1.152, 9.254]]}}, "structure_relaxed_by_dft": {"cubic_cell_side_angstrom": 11.417, "positions_angstrom": {"B": [[5.618, 11.165, 0.764], [0.997, 7.024, 1.776], [7.214, 10.655, 7.091], [3.091, 4.349, 11.14], [8.012, 2.848, 1.032], [3.904, 2.5, 5.405], [6.429, 4.552, 0.448], [3.127, 0.175, 8.806], [4.076, 8.25, 11.048], [2.846, 9.55, 4.945], [1.475, 3.385, 1.358], [9.75, 9.948, 3.003]], "Ge": [[0.472, 11.118, 4.361], [5.195, 4.527, 9.208], [9.218, 2.857, 6.923], [1.646, 2.488, 3.919], [6.219, 3.164, 6.514], [10.588, 3.15, 11.414], [9.304, 7.729, 4.9], [2.856, 6.857, 3.999], [7.576, 10.563, 9.995], [8.904, 0.516, 5.206], [0.006, 6.013, 10.879], [4.606, 6.307, 1.46], [8.2, 5.541, 5.74], [4.405, 7.369, 8.361]], "O": [[1.035, 3.596, 5.154], [1.07, 8.194, 1.076], [8.351, 9.143, 10.645], [1.416, 6.297, 9.881], [1.653, 10.731, 0.772], [2.994, 0.398, 10.147], [10.439, 8.544, 5.969], [6.191, 5.647, 1.25], [0.136, 3.129, 1.45], [2.213, 3.375, 2.511], [0.506, 5.912, 1.143], [4.219, 6.177, 3.15], [5.257, 5.869, 8.074], [6.706, 4.616, 5.607], [11.11, 10.005, 2.42], [3.105, 1.773, 4.581], [6.344, 0.05, 1.862], [10.125, 7.163, 10.746], [3.634, 4.131, 9.896], [9.304, 8.654, 3.448], [5.212, 2.154, 5.521], [3.438, 8.353, 4.661], [6.076, 10.733, 6.329], [4.261, 11.146, 0.941], [10.875, 9.689, 11.123], [2.75, 7.202, 7.894], [9.812, 2.469, 8.488], [7.693, 0.774, 3.999], [10.938, 4.455, 10.311], [8.464, 10.932, 6.572], [2.055, 3.545, 0.118], [10.042, 8.817, 8.688], [4.652, 7.449, 10.103], [8.385, 1.683, 1.614], [8.634, 0.522, 9.882], [7.619, 2.135, 6.725], [6.346, 4.625, 10.505], [1.393, 6.915, 3.07], [10.86, 1.601, 10.677], [6.751, 3.364, 1.079], [4.959, 8.656, 7.375], [1.687, 9.869, 4.265], [9.366, 5.985, 4.443], [5.654, 3.217, 8.167], [2.075, 0.482, 8.0], [0.158, 6.959, 7.673], [8.939, 3.585, 0.36], [4.264, 11.06, 8.271], [0.675, 1.142, 3.396], [1.596, 4.807, 7.546], [0.856, 9.541, 7.526], [10.086, 10.848, 4.296], [4.299, 7.964, 0.962], [9.89, 1.935, 5.57], [2.439, 5.886, 5.357], [10.913, 0.099, 8.482], [7.94, 7.288, 6.032], [3.313, 9.309, 10.676], [3.455, 10.354, 5.866], [3.476, 3.601, 6.125], [7.069, 10.214, 8.377], [6.142, 10.881, 10.933], [3.478, 5.345, 0.563], [0.485, 0.27, 6.016], [8.799, 10.588, 2.195], [9.188, 4.595, 6.871]], "Si": [[3.048, 10.766, 11.367], [1.49, 6.268, 8.257], [11.047, 8.466, 7.466], [4.663, 10.194, 6.951], [0.437, 9.687, 1.008], [7.805, 0.404, 2.413], [2.098, 4.47, 6.04], [0.74, 11.167, 7.509], [9.873, 8.696, 10.299], [10.048, 1.119, 9.362]]}}, "run_times": ["melt and quench on the learned potential PET-MAD-S 1.6 (with VASP's single points, to correct its pressure), 6 runs (99 to 102 atoms): 11,019 to 28,768 s each on 4 vCPUs (AMD EPYC).", "r²SCAN+rVV10 relaxation in VASP, 6 runs (99 to 102 atoms): 891 to 4,475 s each on 16 vCPUs (AMD EPYC, Intel Xeon).", "r²SCAN response to a field in VASP, 4 runs (99 to 102 atoms): 1,111 to 1,359 s each on 16 vCPUs (Intel Xeon).", "r²SCAN+rVV10 force constants in VASP, 4 runs (99 to 102 atoms): 891 to 2,190 s each on 16 vCPUs (AMD EPYC, Intel Xeon).", "r²SCAN+rVV10 elastic constants in VASP, 5 runs (99 to 102 atoms): 2,115 to 3,224 s each on 16 vCPUs (AMD EPYC, Intel Xeon).", "HSE06 levels in VASP, 4 runs (99 to 102 atoms): 195 to 392 s each on 16 vCPUs (AMD EPYC, Intel Xeon).", "r²SCAN optical spectrum in VASP, 4 runs (99 to 102 atoms): 625 to 756 s each on 16 vCPUs (AMD EPYC, Intel Xeon).", "r²SCAN response to a field in VASP (again, by damped steps, as the Born charges had missed their sum rule), 2 runs (99 to 102 atoms): 2,689 to 4,502 s each on 16 vCPUs (AMD EPYC).", "r²SCAN+rVV10 elastic constants in VASP, with no result: 2,264 s on 16 vCPUs (AMD EPYC)."]}